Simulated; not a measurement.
{"formula": "HgCd2O3", "space_group": "R-3m", "property": "band gap", "method": {"name": "HSE06, without phonons or spin–orbit coupling, but for the values that name the coupling", "program": "dft", "known_error": "In our tests on 31 oxides and halides of Zn, Cd, Ga, In, Ge, Sn or Sb, HSE06's gap was nearly always narrower than the measured one, by 0.55 eV on average."}, "notes": ["The change that spin–orbit coupling makes to the gap is from HSE06 made self-consistent with it.", "Coordinates of k are in the reciprocal axes of the conventional cell."], "values": {"band_gap_eV": 1.32, "gap_type": "indirect", "valence_top_at": "zone-boundary point k = (0, 0, 1.5)", "conduction_bottom_at": "Γ", "least_direct_gap_eV": 1.49, "least_direct_gap_at": "Γ", "band_gap_with_spin_orbit_eV": 1.34, "least_direct_gap_with_spin_orbit_eV": 1.51}, "structure": {"cell": {"a": 3.42, "c": 26.828}, "sites": [["Hg", "3a", 0, 0, 0], ["Cd", "6c", 0, 0, 0.216], ["O", "3b", 0, 0, 0.5], ["O", "6c", 0, 0, 0.0736]], "relaxed_in": "r²SCAN", "starting_structure": "a calculated one from the Alexandria database"}, "ground_state": {"method": "r²SCAN", "program": "dft", "energy_above_hull_meV_per_atom": 7, "band_gap_eV": 0.43, "band_gap_with_spin_orbit_eV": 0.46, "magnetic_order": "none"}, "run_times": {"this_property": ["HSE06 single point with band energies, 3 runs (6 atoms): from 6 s (49 k-points, bands at 1 k-point) to 26 s (169 k-points, bands at 1 k-point) on 16 vCPUs (AMD EPYC), summing to 58 s.", "HSE06+SOC single point with band energies (6 atoms, 49 k-points, bands at 1 k-point): 70 s on 16 vCPUs (Intel Xeon).", "Together these used 34 vCPU-minutes."]}}